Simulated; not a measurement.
{"formula": "CuRhO2", "space_group": "R-3m", "property": "lattice thermal conductivity", "of": {"temperature_K": 600}, "method": {"name": "the phonons' Boltzmann equation with three-phonon, four-phonon and isotope scattering, and wave-like tunnelling between branches, on forces from r²SCAN", "program": "The DFT code, phono3py 4.13 and FourPhonon 1.3, with our own scripts for the force constants", "known_error": "In our test of r²SCAN near 300 K on 44 crystals that are bonded in three dimensions, it lay typically 13% above single crystals' measured values and 50% above polycrystals', and one in ten was off by a factor of 2."}, "notes": ["The crystal is taken as perfectly ordered, and any mixing of its elements on one kind of site, as in a solid solution, would usually lower the conductivity, and greatly if their masses differ widely.", "The conductivity is a mean over directions, for the perfect lattice as it is at 0 K, whether or not that survives to this temperature.", "The force constants were fitted to the forces in 108 randomly displaced supercells, with Born charges found by perturbation theory with r²SCAN.", "The strongest bonds set the cubic forces' share, which says little of a loosely held atom.", "The carriers' medians are weighted by the heat that each mode carries, and that of the free path needn't be the product of the other two. These medians follow whichever modes still carry the heat, so more scattering can raise them.", "Branches are counted from the lowest at each wavevector.", "The phonons' mesh has 3,969 wavevectors, and a listed mode's share of the heat is that of all its equivalent wavevectors together. The modes nearest Γ also stand for the longer waves that the mesh misses, so their shares, and those of the lowest frequencies, depend on the mesh. The four-phonon rates are sampled at random, so the lifetime and share of a mode that is scattered mostly that way can be far off.", "The grains' walls are taken to scatter every phonon. The values by axis within one grain have the bulk crystal's tunnelling.", "Wavevectors q are in the reciprocal axes of the conventional cell.", "The remaining notes are on the crystal's structure and ground state.", "r²SCAN puts Cu's and Ag's filled d levels too high, so such a compound's gap is typically 0.8 to 1.5 eV too narrow, and can close."], "structure": {"cell": {"a": 3.085, "c": 17.024}, "sites": [["Cu", "3a", 0, 0, 0], ["Rh", "3b", 0, 0, 0.5], ["O", "6c", 0, 0, 0.1072]], "relaxed_in": "r²SCAN", "starting_structure": "a measured one from the Crystallography Open Database"}, "values": {"conductivity_W_per_m_K": 31, "conductivity_by_axis_W_per_m_K": {"a": 31, "b": 31, "c": 31}, "isotopically_pure_conductivity_W_per_m_K": 32, "conductivity_in_100_nm_grains_W_per_m_K": 19, "conductivity_by_axis_within_one_100_nm_grain_W_per_m_K": {"a": 19, "b": 19, "c": 18}, "frequency_below_which_heat_is_carried_in_100_nm_grains_cm-1": {"50%": 164, "90%": 261}, "percent_of_heat_by_the_lowest_three_branches_in_100_nm_grains": 54, "lattice_thermal_diffusivity_mm2_per_s": 9.6, "isochoric_heat_capacity_MJ_per_m3_K": 3.26, "heat_carriers": {"median_free_path_nm": 34, "median_speed_km_per_s": 3.3, "median_lifetime_ps": 9.4, "percent_of_heat_capacity_that_carries_half_the_heat": 3.3}, "frequency_below_which_heat_is_carried_cm-1": {"50%": 122, "90%": 236}, "percent_of_heat_by_frequency_cm-1": {"0 to 50": 22, "50 to 100": 23, "100 to 150": 14, "150 to 200": 22, "200 to 250": 12, "250 to 300": 4, "over 300": 4}, "percent_of_heat_by_branch": {"1": 16, "2": 19, "3": 33, "4": 12, "5": 16, "6": 2, "7 to 12": 2}, "modes_that_carry_the_most_heat": [{"branch": 3, "at": "q = (1/21, 0, 0)", "equivalent_wavevectors": 6, "frequency_cm-1": 34, "speed_km_per_s": 5.6, "lifetime_ps": 120, "percent_of_heat": 2.6}, {"branch": 2, "at": "q = (1/21, 0, 0)", "equivalent_wavevectors": 6, "frequency_cm-1": 18, "speed_km_per_s": 3.1, "lifetime_ps": 350, "percent_of_heat": 2.5}, {"branch": 3, "at": "q = (1/21, 0, 1/3)", "equivalent_wavevectors": 6, "frequency_cm-1": 57, "speed_km_per_s": 7.0, "lifetime_ps": 52, "percent_of_heat": 1.8}, {"branch": 3, "at": "q = (0, 1/21, 1/3)", "equivalent_wavevectors": 6, "frequency_cm-1": 58, "speed_km_per_s": 6.9, "lifetime_ps": 47, "percent_of_heat": 1.6}, {"branch": 3, "at": "q = (0, 0, 1/3)", "equivalent_wavevectors": 2, "frequency_cm-1": 51, "speed_km_per_s": 7.7, "lifetime_ps": 82, "percent_of_heat": 1.5}, {"branch": 1, "at": "q = (1/21, 0, 0)", "equivalent_wavevectors": 6, "frequency_cm-1": 13, "speed_km_per_s": 2.2, "lifetime_ps": 420, "percent_of_heat": 1.5}, {"branch": 2, "at": "q = (1/21, 0, 1/3)", "equivalent_wavevectors": 6, "frequency_cm-1": 29, "speed_km_per_s": 3.5, "lifetime_ps": 160, "percent_of_heat": 1.4}, {"branch": 2, "at": "q = (0, 1/21, 1/3)", "equivalent_wavevectors": 6, "frequency_cm-1": 30, "speed_km_per_s": 3.6, "lifetime_ps": 130, "percent_of_heat": 1.2}], "heat_capacity_weighted_anharmonic_linewidth_percent_of_frequency": 1.4, "cubic_forces_at_classical_thermal_displacements_percent_of_harmonic": 21, "four_phonon_percent_of_heat_carrying_phonons_scattering": 28, "tunnelling_percent_of_conductivity": 0}, "ground_state": {"method": "r²SCAN", "program": "dft", "energy_above_hull_meV_per_atom": 0, "magnetic_order": "none"}, "notes_on_the_results": {"notes": ["The conductivity would be 64% higher without four-phonon scattering, and 2% lower in the relaxation-time approximation. The rise without four-phonon scattering is more than those collisions' share suggests, partly since it rests on modes with little other scattering, which are sampled coarsely.", "Our own correction for the longest sound waves, which phono3py's mesh samples poorly, gives 7% of the conductivity.", "By the fitted force constants, the lowest optical mode at Γ is 137 cm⁻¹, moving the atoms mostly perpendicular to c, with 67% of its kinetic energy on Cu and 29% on Rh; and the lowest mode of the waves that double the cell, at q = (0, 0, 3/2), is 46 cm⁻¹, moving the atoms mostly perpendicular to c, with 78% of its kinetic energy on Rh and 22% on O.", "A separate calculation of its harmonic spectrum, by frozen waves, found no imaginary mode at its own wavevectors."]}, "run_times": {"this_property": ["Drawing of randomly displaced supercells: 1 s on 4 vCPUs (AMD EPYC).", "r²SCAN single point, 108 runs: from 6 s (20 atoms, 18 k-points) to 57 s (32 atoms, 18 k-points) on 4 vCPUs (AMD EPYC), summing to 38 min.", "r²SCAN single point, 4 runs (32 atoms): from 19 s (48 k-points) to 24 s (60 k-points) on 16 vCPUs (AMD EPYC), summing to 87 s.", "r²SCAN DFPT permittivity and Born charges with their ground state (4 atoms, 500 k-points, further k-points of its own for the field's response): 18 s on 4 vCPUs (AMD EPYC).", "phono3py and FourPhonon, phonon Boltzmann transport with three-phonon scattering and randomly sampled four-phonon processes, after a fit of force constants to given forces (4 atoms, 3,969 three-phonon q-points): 3.0 min on 16 vCPUs (AMD EPYC).", "Together these used 3.7 vCPU-hours."]}}